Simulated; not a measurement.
{"formula": "Co2O(AsO4)", "space_group": "Pnnm", "property": "altermagnetism and spin splitting", "method": {"name": "r²SCAN+U (U = 2.3 eV on Co)", "program": "dft", "known_error": "Its classing of a given order agreed with a second analysis for all 137 antiferromagnets in our tests, and r²SCAN overstated the largest splitting by 40% in the one metal that we set against photoemission (Yang et al., arXiv:2405.12575)."}, "notes": ["These values belong to the calculated collinear order, which may well not be the real one, and another order would have others.", "The remaining notes are on the crystal's structure and ground state.", "In our tests on oxides, the gap in r²SCAN with a U missed measured ones by 0.5 eV on average, and was about as often too wide as too narrow.", "r²SCAN+U can choose the wrong magnetic order, or give one to a crystal that really has none."], "values": {"is_altermagnet": true, "largest_spin_moment_within_a_sphere_μB": 2.38, "wave_type": "d", "mean_splitting_in_the_top_1_eV_of_filled_states_eV": 0.017, "mean_splitting_in_the_bottom_1_eV_of_empty_states_eV": 0.009, "largest_splitting_in_those_filled_states_eV": 0.128, "is_clearly_below_other_sorts_of_order": false, "best_other_order_less_best_altermagnet_meV_per_magnetic_atom": 1.0}, "structure": {"cell": {"a": 8.436, "b": 8.375, "c": 5.833}, "sites": [["Co", "4e", 0, 0, 0.2455], ["Co", "4g", 0.1205, 0.3474, 0], ["As", "4g", 0.245, 0.7414, 0], ["O", "4g", 0.0692, 0.1258, 0], ["O", "4g", 0.1065, 0.5965, 0], ["O", "4g", 0.4224, 0.6376, 0], ["O", "8h", 0.2312, 0.8574, 0.2356]], "relaxed_in": "r²SCAN+U (U = 2.3 eV on Co)", "starting_structure": "a calculated one from the Materials Project"}, "ground_state": {"method": "r²SCAN+U", "program": "dft", "energy_above_hull_meV_per_atom": 68, "magnetic_order": "antiferromagnetic"}, "notes_on_the_results": {"notes": ["In the calculated order, spins are parallel out to 3.40 Å, and opposed in all of the Co1–Co2 pairs at 3.75 Å and in none at 5.37 Å. An element's sites are numbered as they come in the structure. The real crystal's pattern can be another.", "It is an altermagnet, of d-wave type. No translation or inversion takes one spin's atoms to the other's, but a twofold screw rotation does. So the two spins' bands are split, with a sign that changes across two surfaces through Γ. Of the orders that were searched, the best that isn't an altermagnet lies 1.5 meV per Co higher. That compares the best order of each sort on the structure and k-points of the search's rougher runs, and so leaves out what each gains by relaxing. An order that alternates from cell to cell is no altermagnet. For each of the 7 distinct ways to double the cell, the one that is most like this order was also run, with no atom moved from this order's own relaxed structure. The lowest of those, which alternates across the (100) planes, lies within 1 meV per Co of it, which is too close to rank. The energy that is given for the best other order counts the lowest of the doubled cells too.", "The splittings leave out spin–orbit coupling, and are between each band and the same band of the other spin at its k-point. A mean splitting is over a mesh of 251 k-points that is skewed to keep off the planes where symmetry allows no splitting. The largest splitting found in the top 1 eV of the filled states is 0.13 eV, between −0.95 and −0.82 eV from the valence top, at a point near k = (0.18, 0.43, 0.4). Bands are paired in order of energy, which understates a splitting where they cross. Here k is in the reciprocal axes of the conventional cell."]}, "run_times": {"this_property": ["r²SCAN+U single point with band energies (32 atoms, 120 k-points, bands at 125 k-points, spin-polarised): 96 s on 16 vCPUs (AMD EPYC).", "r²SCAN+U single point, 8 runs (spin-polarised): from 22 s (32 atoms, 64 k-points) to 88 s (64 atoms, 32 k-points) on 16 vCPUs (AMD EPYC), summing to 8.2 min.", "Together these used 2.6 vCPU-hours."]}}